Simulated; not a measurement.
{"formula": "Ba3Mg2In", "space_group": "Cmmm", "property": "optical response and colour of a metal", "method": {"name": "r²SCAN", "program": "dft", "known_error": "In our tests on 21 metals, its reflectance near 633 nm missed the measured one by 4 percentage points in the median, but by 19 to 28 in copper, TiN and AuAl₂, and in an earlier test by 38 in VN."}, "notes": ["The spectrum is that of independent particles, without local fields or spin–orbit coupling. The free electrons' damping isn't calculated, but taken as 0.1 eV. The transitions between bands are smeared by 0.1 eV, and their lifetimes, which would smooth peaks and dips, are left out.", "A reflectance is a flat surface's at normal incidence, and the colour is that of its mirror reflection in daylight. They and ε are means over polarisations. The film is free-standing and has that mean ε, and the sunlight is AM1.5G. The sphere is far smaller than the wavelength, and a value for a range is a mean over photon energy.", "The lowest plasmon is taken as the first energy at which ε₁ rises through zero with an ε₂ under 2, or under 5 if that zero is sharp. The strongest peak of energy loss can lie far higher. Over 8 eV ε₁ often grazes zero, so the plasmon can be many eV wide, and another zero could have counted. Its energy hasn't been tested against measurement."], "values": {"unscreened_plasma_energy_of_free_electrons_eV": 3.24, "least_unscreened_plasma_energy_over_polarisations_eV": 2.94, "polarisation_of_plasmon_and_onset": "along c", "lowest_plasmon_eV": 8.62, "interband_onset_eV": null, "reflectance_percent": {"450 nm": 50, "550 nm": 56, "633 nm": 58, "650 nm": 58}, "permittivity_at_633_nm": {"ε1": -6.1, "ε2": 13}, "interband_ε2": {"0.5 eV": 64, "0.75 eV": 31, "1 eV": 20, "1.25 eV": 15, "1.5 eV": 16, "2 eV": 12, "3 eV": 6.6, "5 eV": 2.3}, "plasmonic_quality_−ε1/ε2_at_633_nm": 0.48, "colour_CIELAB": {"L*": 80, "a*": 0, "b*": 6, "C*": 6}, "sunlight_absorbed_by_an_opaque_piece_percent": 41, "daylight_through_a_10_nm_film_percent": 39, "width_of_hyperbolic_range_eV": 0.0, "absorption_of_a_small_sphere_in_water_um2_per_um3": {"400 to 700 nm": 31, "700 to 1350 nm": 8.3}, "mean_interband_ε2_from_800_to_2500_nm": 25}, "structure": {"cell": {"a": 6.133, "b": 18.405, "c": 4.321}, "sites": [["Ba", "2a", 0, 0, 0], ["Ba", "4i", 0, 0.3395, 0], ["Mg", "4j", 0, 0.171, 0.5], ["In", "2c", 0.5, 0, 0.5]], "relaxed_in": "r²SCAN", "starting_structure": "a calculated one from the Alexandria database"}, "ground_state": {"method": "r²SCAN", "program": "dft", "energy_above_hull_meV_per_atom": 61, "magnetic_order": "none"}, "notes_on_the_results": {"notes": ["The free electrons' plasma energy is 3.24 eV (3.2 along a, 2.9 along b and 3.6 along c). The plasmon is given for light polarised along c, where the crystal conducts best. With the transitions between bands, the lowest plasmon lies at 8.62 eV, where that polarisation's ε₁ rises through zero and ε₂, with the free electrons' part, is 0.37.", "For light polarised along c, the ε₂ of the transitions between bands is already over 1 at 0.3 eV, the lowest energy that is looked at, so no onset is given. A clear window, in which it stays under 1 just above the plasmon, is looked for only where the plasmon lies under 5 eV.", "At 633 nm, depending on the polarisation, it reflects 56% along a, 57% along b and 62% along c, a contrast of 5 points by the unrounded values.", "The absorption of a small sphere of it in water has no strong, clear peak between 0.5 and 5 eV, but rises to 153 μm² per μm³ by 5 eV. The sphere's plasmon needs ε₁ near −3.5 and a small ε₂."]}, "run_times": {"this_property": ["r²SCAN single point with independent-particle optics (6 atoms, 240 k-points, 120-point k-mesh for the optics, 112 bands, k·p interpolation between the k-points): 58 s on 4 vCPUs (AMD EPYC)."]}}